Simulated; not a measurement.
{"material": "amorphous Si₆₆Y₂₃P₁₁ oxide", "nominal_atomic_percent": {"O": 65.99, "P": 3.74, "Si": 22.45, "Y": 7.82}, "how_its_cells_were_made": "The learned potential PET-MAD-S 1.6 cooled 6 melts of about 101 atoms (starting temperature 3900 to 4300 K) at 85 to 95 K/ps, with its pressure corrected to DFT's, to 45% of their starting temperature, and then to 300 K in a few ps. VASP, in r²SCAN+rVV10 without spin, then relaxed each glass's atoms and volume at 0 K. Springs kept the hot anions from pairing. So fast a quench leaves more disorder than a real glass has, and the composition may really crystallise or unmix.", "cell": "Number 2 of 6. One cell's values scatter about the glass's.", "atoms_in_the_cell": {"O": 68, "P": 4, "Si": 23, "Y": 8}, "structure": {"method": "A learned potential's quench, last relaxed in r²SCAN+rVV10 by our DFT code.", "cubic_cell_side_angstrom": 11.394, "positions_angstrom": {"O": [[1.54, 2.24, 10.33], [6.97, 5.1, 10.52], [2.7, 10.41, 9.67], [6.09, 10.18, 6.04], [1.12, 0.14, 0.66], [4.31, 4.88, 9.6], [7.1, 3.94, 5.03], [11.3, 9.98, 5.46], [4.07, 2.81, 6.43], [2.24, 6.62, 9.83], [11.19, 6.67, 8.64], [8.82, 6.84, 9.73], [7.66, 0.95, 5.81], [1.93, 4.36, 8.64], [11.28, 2.73, 8.26], [11.17, 6.57, 2.41], [7.87, 10.96, 1.23], [6.88, 5.26, 2.63], [4.82, 7.21, 3.73], [1.75, 3.35, 5.87], [4.58, 8.63, 7.47], [5.59, 7.04, 9.39], [6.33, 4.79, 7.97], [4.91, 1.91, 10.62], [9.13, 5.78, 0.74], [3.78, 9.58, 3.47], [1.44, 11.17, 3.08], [10.27, 1.79, 2.28], [9.77, 9.43, 7.88], [2.16, 7.51, 3.24], [9.86, 0.23, 10.91], [9.13, 4.09, 3.37], [4.97, 8.85, 1.13], [2.4, 0.97, 5.59], [7.06, 9.01, 8.2], [9.46, 10.87, 3.51], [0.07, 7.15, 4.85], [8.27, 6.32, 4.49], [7.17, 7.44, 0.3], [9.7, 3.0, 10.29], [10.15, 0.44, 6.58], [8.96, 6.81, 7.08], [11.31, 9.57, 1.93], [8.74, 2.44, 7.68], [2.34, 9.5, 1.3], [8.12, 9.85, 10.24], [3.09, 8.0, 5.6], [1.55, 5.1, 3.85], [6.55, 7.48, 6.13], [6.05, 1.53, 8.42], [7.31, 1.02, 10.57], [5.36, 10.98, 9.98], [11.04, 4.13, 1.52], [0.69, 8.68, 9.99], [2.29, 1.88, 7.88], [0.62, 10.57, 8.01], [8.17, 11.36, 8.19], [9.54, 4.7, 8.29], [8.23, 8.77, 2.65], [3.35, 6.37, 7.51], [8.71, 8.74, 5.4], [0.0, 3.01, 4.08], [2.55, 2.68, 3.37], [6.87, 10.85, 3.62], [5.26, 1.02, 4.89], [0.14, 6.25, 11.24], [2.15, 8.54, 7.81], [4.02, 11.39, 1.58]], "P": [[2.71, 2.22, 6.42], [1.12, 10.42, 1.73], [5.9, 1.04, 9.84], [3.3, 7.86, 7.1]], "Si": [[3.0, 5.51, 8.95], [8.01, 6.24, 11.02], [9.79, 3.2, 8.73], [0.68, 7.06, 9.94], [10.36, 3.3, 2.8], [1.54, 9.62, 8.96], [8.35, 11.27, 11.12], [8.13, 10.38, 2.72], [5.86, 5.45, 9.33], [10.83, 10.32, 6.95], [7.74, 4.82, 3.89], [10.7, 5.71, 1.1], [8.39, 9.84, 8.61], [1.38, 2.85, 8.85], [6.47, 0.03, 5.07], [9.63, 6.28, 8.42], [1.56, 3.56, 4.24], [3.89, 9.79, 1.82], [0.9, 6.55, 3.66], [8.68, 0.96, 7.06], [3.51, 8.01, 3.98], [8.16, 7.3, 5.79], [6.12, 8.82, 6.88]], "Y": [[3.16, 0.65, 10.91], [10.2, 8.63, 3.87], [6.23, 3.08, 6.76], [3.54, 0.82, 3.65], [5.93, 8.79, 10.47], [11.09, 0.57, 4.24], [11.0, 1.86, 0.15], [6.54, 7.32, 2.45]]}}, "density": {"method": "The volume that VASP's r²SCAN+rVV10 gave after the learned potential's quench.", "known_error": "It was 4% from the measured density (root mean square) in 45 oxide glasses and dense films.", "g_per_cm3": 2.88}, "thermal_conductivity": {"method": "Calculated by the harmonic theory of Allen and Feldman, in r²SCAN+rVV10 without spin, by our plane-wave PAW DFT code. That relaxed the cell's atoms again at its volume, to 0.003 eV/Å, and found its force constants by perturbation theory, at 500 eV and Γ. They were interpolated to 4×4×4 wavevectors, with the long-ranged forces of the Born charges. A mode's diffusivity sums its couplings to the others by the heat flux, and we gave that sum's delta function a Gaussian's standard deviation of 1.4 meV, which is four spacings of the lower half of the modes. The modes have Bose–Einstein statistics, and the structure is frozen at every temperature. Anharmonicity, the long free paths of sound waves, any electrons' heat and a film's interfaces are left out.", "known_error": "It usually reads low, and it failed its check on films. For about 55 bulk oxide glasses at room temperature, it gave a median 0.8 of the measured value, and 0.65 to 1.1 for eight in ten. About a quarter of those were measured as diffusivities, which we multiplied by our own heat capacities. For 19 oxide and nitride films the median was 0.8 too, but that range was 0.5 to 1.6, and it predicted the changes between one laboratory's films no better than assuming none. In–Zn and In–Ga–Zn oxides read 0.45 to 0.75, and no oxide of Hf or Zr could be checked. Other temperatures are nearly unchecked, and the cold values can be much lower still, as Si₃N₄'s was at 100 K.", "at_300_k_w_per_m_k": 0.703, "along_x_y_and_z_at_300_k_w_per_m_k": [0.713, 0.672, 0.723], "by_temperature_w_per_m_k": {"100 K": 0.393, "150 K": 0.515, "200 K": 0.598, "250 K": 0.657, "300 K": 0.703, "400 K": 0.766, "500 K": 0.807, "600 K": 0.834}}, "dielectric_response": {"method": "Perturbation theory in r²SCAN+rVV10 by our DFT code, on a shifted 2×2×2 mesh, with the ions' part from the harmonic modes at Γ. One soft mode can dominate that part in a cell.", "known_error": "These weren't themselves checked against measurements. In 356 oxide cells both constants were a median 2% above those of a method in VASP, whose static constant erred by about 25% against measured oxides. That one was 1.6 to 1.8 times too high for five of nine films with much La or Zr, and only 0.4 to 0.6 of the four highest measured constants, those of Nb₂O₅, SrTa₂O₆, LaLuO₃ and a bismuth borate.", "electronic_dielectric_constant": 2.49, "static_dielectric_constant": 6.3, "mean_born_charges_e": {"O": -1.74, "P": 3.58, "Si": 3.28, "Y": 3.55}}, "run_times": ["r²SCAN+rVV10 relaxation, perturbation theory with a field and Allen–Feldman sums in our DFT code (103 atoms): 617 s on 16 vCPUs (AMD EPYC)."]}